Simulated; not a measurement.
{"formula": "Ca2IrPdSn4", "space_group": "Amm2", "property": "optical response and colour of a metal", "method": {"name": "r²SCAN", "program": "dft", "known_error": "In our tests on 21 metals, its reflectance near 633 nm missed the measured one by 4 percentage points in the median, but by 19 to 28 in copper, TiN and AuAl₂, and in an earlier test by 38 in VN."}, "notes": ["The spectrum is that of independent particles, without local fields or spin–orbit coupling. The free electrons' damping isn't calculated, but taken as 0.1 eV. The transitions between bands are smeared by 0.1 eV, and their lifetimes, which would smooth peaks and dips, are left out.", "A reflectance is a flat surface's at normal incidence, and the colour is that of its mirror reflection in daylight. They and ε are means over polarisations. The film is free-standing and has that mean ε, and the sunlight is AM1.5G. The sphere is far smaller than the wavelength, and a value for a range is a mean over photon energy.", "The lowest plasmon is taken as the first energy at which ε₁ rises through zero with an ε₂ under 2, or under 5 if that zero is sharp. The strongest peak of energy loss can lie far higher. Over 8 eV ε₁ often grazes zero, so the plasmon can be many eV wide, and another zero could have counted. Its energy hasn't been tested against measurement."], "values": {"unscreened_plasma_energy_of_free_electrons_eV": 4.25, "least_unscreened_plasma_energy_over_polarisations_eV": 3.82, "polarisation_of_plasmon_and_onset": "along a", "lowest_plasmon_eV": 13.5, "interband_onset_eV": null, "reflectance_percent": {"450 nm": 48, "550 nm": 47, "633 nm": 49, "650 nm": 49}, "permittivity_at_633_nm": {"ε1": 0.9, "ε2": 16}, "interband_ε2": {"0.5 eV": 43, "0.75 eV": 31, "1 eV": 24, "1.25 eV": 21, "1.5 eV": 17, "2 eV": 16, "3 eV": 12, "5 eV": 7.7}, "colour_CIELAB": {"L*": 75, "a*": 2, "b*": 0, "C*": 2}, "sunlight_absorbed_by_an_opaque_piece_percent": 45, "daylight_through_a_10_nm_film_percent": 30, "width_of_hyperbolic_range_eV": 0.0, "absorption_of_a_small_sphere_in_water_um2_per_um3": {"400 to 700 nm": 17, "700 to 1350 nm": 7.3}, "mean_interband_ε2_from_800_to_2500_nm": 25}, "structure": {"cell": {"a": 7.554, "b": 4.374, "c": 10.986}, "sites": [["Ca", "2a", 0, 0, 0], ["Ca", "2b", 0.5, 0, 0.1355], ["Ir", "2a", 0, 0, 0.2764], ["Pd", "2b", 0.5, 0, 0.8592], ["Sn", "4c", 0.2015, 0, 0.7129], ["Sn", "4c", 0.2936, 0, 0.4248]], "relaxed_in": "r²SCAN", "starting_structure": "a calculated one from the Open Quantum Materials Database"}, "ground_state": {"method": "r²SCAN", "program": "dft", "energy_above_hull_meV_per_atom": 9, "magnetic_order": "none"}, "notes_on_the_results": {"notes": ["The free electrons' plasma energy is 4.25 eV (4.5 along a, 4.4 along b and 3.8 along c). The plasmon is given for light polarised along a, where the crystal conducts best. That polarisation's ε₁ first rises through zero at 1.48 eV, but with an ε₂ of 14 that is too damped to count as a plasmon. The lowest zero that is sharp, or has little loss, is the plasmon at 13.50 eV.", "For light polarised along a, the ε₂ of the transitions between bands is already over 1 at 0.3 eV, the lowest energy that is looked at, so no onset is given. A clear window, in which it stays under 1 just above the plasmon, is looked for only where the plasmon lies under 5 eV.", "At 633 nm, by axis, ε is 2.5 + 17i along a, 2.9 + 13i along b and −2.7 + 19i along c. Depending on the polarisation, it reflects 48% along a, 44% along b and 56% along c, a contrast of 12 points.", "The absorption of a small sphere of it in water has no strong, clear peak between 0.5 and 5 eV, but rises to 67 μm² per μm³ by 5 eV. The sphere's plasmon needs ε₁ near −3.5 and a small ε₂.", "From 1.49 eV to 4.45 eV, ε₁ is negative for one polarisation and positive for another, and that is the widest of several such stretches. But to count as hyperbolic it has to be larger in size than ε₂ in both, and no such range is 0.05 eV wide. Within that stretch it comes nearest at 2.08 eV, where ε is 2.2 + 17i along a, 3.2 + 13i along b and −3.2 + 17i along c."]}, "run_times": {"this_property": ["r²SCAN single point with independent-particle optics (8 atoms, 320 k-points, 72 empty bands, k·p interpolation between the k-points): 57 min on 4 vCPUs (AMD EPYC)."]}}